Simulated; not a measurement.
{"material": "amorphous Sr₂Y₂O₅ on GaN", "family": "amorphous insulators on GaN and silicon carbide", "design": {"channel": "GaN", "host": "Y", "guest": "Sr", "share": 0.5, "nitrogen": 0}, "what": "one periodic stack of amorphous Sr₂Y₂O₅ and GaN(0001), with two interfaces", "formula": "Ga120Sr24Y24H18N120O69", "method": "Quenched from the melt with the learned potential PET-MAD, and partly relaxed in r²SCAN with the channel's inner planes held. The barriers use this stack's line-up, HSE06 edges for the channel, and dielectric-dependent PBE0 edges for the vibrating glass. The channel is two mirrored halves, whose backs are capped with hydrogen and face each other across a gap.", "check_against_measurements": {"summary": "Barriers for holes were compared with 18 photoemission values from three groups, mostly of simple oxides on GaN. A change of insulator within one group's values was 0.63 eV off, against 1.03 eV for predicting no change, but among the metal oxides alone it was hardly better than predicting no change. Barriers for electrons failed the same check (1.6 eV off, no better than no change), and oxynitrides, the interface's own dipole and the other properties are unchecked.", "properties": {"barrier for holes": {"bar": "missed, with an error in a change of 0.63 eV, where 0.5 was allowed and predicting no change gives 1.03", "least_change_taken_as_resolved": "0.65 eV"}}, "failed": {"barrier for electrons": "an error in a change of 1.63 eV, against a bar of 0.50 and 1.60 for predicting no change"}}, "known_limit": "Against 12 measured cases on GaN and SiC, ten of this method's conduction edges were within about 0.8 eV, as often high as low. MgO's was about 3 eV too low, and that of an oxide of Al and Ti 1.5 eV too high. So a change in the barrier for electrons between insulators was no better than predicting none.", "caveats": ["By our own rule, a cell is partly crystallised if its cations' strongest Bragg peak is over half a perfect crystal's. Glassy ones have 0.15 to 0.4 of it, and some lie between.", "The hybrid's gaps of these glasses can miss those of real films by about 2 eV either way. Silica's is 9.9 eV against a measured 8.9 (Afanas'ev and Stesmans, 2000), and MgO's barriers on GaN are 2.3 eV for holes and 0.1 for electrons, against a measured 1.2 and 2.8 (Supardan and colleagues, 2019)."], "quench_ps": 13.8, "partly_crystallised": false, "strongest_bragg_peak_of_the_cations": 0.336, "barriers_ev": {"electrons": 1.635, "holes": 0.318}, "r2scan_gap_at_one_k_point_ev": 1.412, "largest_force_left_ev_angstrom": 0.089, "structure_from_learned_potential": {"lattice_angstrom": [[9.567, 5.524, 0.0], [-9.567, 5.524, 0.0], [0.0, 0.0, 50.145]], "sites_fractional": [["Ga", 0.0055, 0.501, 0.5492], ["Ga", 0.1597, 0.8277, 0.5607], ["Ga", 0.0081, 0.0077, 0.5632], ["Ga", 0.1778, 0.3332, 0.5622], ["Ga", 0.3282, 0.6629, 0.5593], ["Ga", 0.3437, 0.1619, 0.5605], ["Ga", 0.5019, 0.5065, 0.5613], ["Ga", 0.6692, 0.8362, 0.5537], ["Ga", 0.5057, 0.0001, 0.5604], ["Ga", 0.6674, 0.341, 0.56], ["Ga", 0.8388, 0.6709, 0.5618], ["Ga", 0.8328, 0.1797, 0.5628], ["N", 0.169, 0.6702, 0.5443], ["N", 0.3338, 0.9912, 0.5472], ["N", 0.1748, 0.1671, 0.5479], ["N", 0.3346, 0.5, 0.5468], ["N", 0.4989, 0.8298, 0.5465], ["N", 0.5009, 0.3388, 0.5473], ["N", 0.6718, 0.6694, 0.547], ["N", 0.8368, 0.0096, 0.5497], ["N", 0.6679, 0.1728, 0.547], ["N", 0.8375, 0.5039, 0.5464], ["N", 0.9985, 0.8388, 0.5475], ["N", 0.0076, 0.3321, 0.5474], ["Ga", 0.1698, 0.6704, 0.506], ["Ga", 0.3332, 0.9988, 0.5083], ["Ga", 0.1683, 0.1665, 0.5088], ["Ga", 0.3333, 0.4993, 0.5082], ["Ga", 0.4984, 0.8331, 0.5072], ["Ga", 0.4991, 0.3337, 0.5083], ["Ga", 0.6669, 0.665, 0.5076], ["Ga", 0.8364, 0.0031, 0.5084], ["Ga", 0.6667, 0.1674, 0.5083], ["Ga", 0.8308, 0.5005, 0.5069], ["Ga", 0.9999, 0.8344, 0.5087], ["Ga", 0.0014, 0.3296, 0.5073], ["N", 0.0, 0.5, 0.495], ["N", 0.1667, 0.8333, 0.495], ["N", 0.0, 0.0, 0.495], ["N", 0.1667, 0.3333, 0.495], ["N", 0.3333, 0.6667, 0.495], ["N", 0.3333, 0.1667, 0.495], ["N", 0.5, 0.5, 0.495], ["N", 0.6667, 0.8333, 0.495], ["N", 0.5, 0.0, 0.495], ["N", 0.6667, 0.3333, 0.495], ["N", 0.8333, 0.6667, 0.495], ["N", 0.8333, 0.1667, 0.495], ["Ga", 0.0, 0.5, 0.4559], ["Ga", 0.1667, 0.8333, 0.4559], ["Ga", 0.0, 0.0, 0.4559], ["Ga", 0.1667, 0.3333, 0.4559], ["Ga", 0.3333, 0.6667, 0.4559], ["Ga", 0.3333, 0.1667, 0.4559], ["Ga", 0.5, 0.5, 0.4559], ["Ga", 0.6667, 0.8333, 0.4559], ["Ga", 0.5, 0.0, 0.4559], ["Ga", 0.6667, 0.3333, 0.4559], ["Ga", 0.8333, 0.6667, 0.4559], ["Ga", 0.8333, 0.1667, 0.4559], ["N", 0.1667, 0.6667, 0.4432], ["N", 0.3333, 1.0, 0.4432], ["N", 0.1667, 0.1667, 0.4432], ["N", 0.3333, 0.5, 0.4432], ["N", 0.5, 0.8333, 0.4432], ["N", 0.5, 0.3333, 0.4432], ["N", 0.6667, 0.6667, 0.4432], ["N", 0.8333, 1.0, 0.4432], ["N", 0.6667, 0.1667, 0.4432], ["N", 0.8333, 0.5, 0.4432], ["N", 0.0, 0.8333, 0.4432], ["N", 1.0, 0.3333, 0.4432], ["Ga", 0.1667, 0.6667, 0.4042], ["Ga", 0.3333, 1.0, 0.4042], ["Ga", 0.1667, 0.1667, 0.4042], ["Ga", 0.3333, 0.5, 0.4042], ["Ga", 0.5, 0.8333, 0.4042], ["Ga", 0.5, 0.3333, 0.4042], ["Ga", 0.6667, 0.6667, 0.4042], ["Ga", 0.8333, 1.0, 0.4042], ["Ga", 0.6667, 0.1667, 0.4042], ["Ga", 0.8333, 0.5, 0.4042], ["Ga", 0.0, 0.8333, 0.4042], ["Ga", 1.0, 0.3333, 0.4042], ["N", 0.0, 0.5, 0.3914], ["N", 0.1667, 0.8333, 0.3914], ["N", 0.0, 0.0, 0.3914], ["N", 0.1667, 0.3333, 0.3914], ["N", 0.3333, 0.6667, 0.3914], ["N", 0.3333, 0.1667, 0.3914], ["N", 0.5, 0.5, 0.3914], ["N", 0.6667, 0.8333, 0.3914], ["N", 0.5, 0.0, 0.3914], ["N", 0.6667, 0.3333, 0.3914], ["N", 0.8333, 0.6667, 0.3914], ["N", 0.8333, 0.1667, 0.3914], ["Ga", 0.0, 0.5, 0.3524], ["Ga", 0.1667, 0.8333, 0.3524], ["Ga", 0.0, 0.0, 0.3524], ["Ga", 0.1667, 0.3333, 0.3524], ["Ga", 0.3333, 0.6667, 0.3524], ["Ga", 0.3333, 0.1667, 0.3524], ["Ga", 0.5, 0.5, 0.3524], ["Ga", 0.6667, 0.8333, 0.3524], ["Ga", 0.5, 0.0, 0.3524], ["Ga", 0.6667, 0.3333, 0.3524], ["Ga", 0.8333, 0.6667, 0.3524], ["Ga", 0.8333, 0.1667, 0.3524], ["N", 0.1667, 0.6667, 0.3396], ["N", 0.3333, 1.0, 0.3396], ["N", 0.1667, 0.1667, 0.3396], ["N", 0.3333, 0.5, 0.3396], ["N", 0.5, 0.8333, 0.3396], ["N", 0.5, 0.3333, 0.3396], ["N", 0.6667, 0.6667, 0.3396], ["N", 0.8333, 1.0, 0.3396], ["N", 0.6667, 0.1667, 0.3396], ["N", 0.8333, 0.5, 0.3396], ["N", 0.0, 0.8333, 0.3396], ["N", 1.0, 0.3333, 0.3396], ["H", 0.3333, 1.0, 0.3193], ["H", 0.1667, 0.1667, 0.3193], ["H", 0.3333, 0.5, 0.3193], ["H", 0.5, 0.8333, 0.3193], ["H", 0.6667, 0.6667, 0.3193], ["H", 0.6667, 0.1667, 0.3193], ["H", 0.8333, 0.5, 0.3193], ["H", 0.0, 0.8333, 0.3193], ["H", 1.0, 0.3333, 0.3193], ["Ga", 0.0072, 0.4977, 0.9978], ["Ga", 0.1584, 0.8258, 0.9975], ["Ga", 0.0007, 0.0048, 0.9966], ["Ga", 0.1698, 0.335, 0.0108], ["Ga", 0.3345, 0.6717, 0.9983], ["Ga", 0.3367, 0.1642, 0.9993], ["Ga", 0.4916, 0.4947, 0.9991], ["Ga", 0.6718, 0.8285, 0.9966], ["Ga", 0.4996, 0.9993, 0.0058], ["Ga", 0.6698, 0.3435, 0.9979], ["Ga", 0.8339, 0.6652, 0.0093], ["Ga", 0.8298, 0.1615, 0.9974], ["N", 0.1669, 0.6664, 0.0124], ["N", 0.3276, 0.9917, 0.0126], ["N", 0.17, 0.1655, 0.0131], ["N", 0.3341, 0.5072, 0.0142], ["N", 0.5073, 0.8345, 0.012], ["N", 0.5006, 0.3335, 0.0128], ["N", 0.6618, 0.6598, 0.013], ["N", 0.832, 0.9969, 0.0116], ["N", 0.6665, 0.1717, 0.0113], ["N", 0.8414, 0.4998, 0.0131], ["N", 0.9995, 0.8384, 0.0127], ["N", 0.9966, 0.3276, 0.0133], ["Ga", 0.1667, 0.6667, 0.0509], ["Ga", 0.3312, 0.9985, 0.052], ["Ga", 0.1668, 0.163, 0.0525], ["Ga", 0.3365, 0.5041, 0.0531], ["Ga", 0.5013, 0.8321, 0.0517], ["Ga", 0.5004, 0.3335, 0.0513], ["Ga", 0.6636, 0.6663, 0.0524], ["Ga", 0.8332, 0.9994, 0.0504], ["Ga", 0.6683, 0.1689, 0.0515], ["Ga", 0.8344, 0.4972, 0.0524], ["Ga", 0.0031, 0.837, 0.0522], ["Ga", 0.9963, 0.3327, 0.0525], ["N", 0.0, 0.5, 0.0646], ["N", 0.1667, 0.8333, 0.0646], ["N", 0.0, 0.0, 0.0646], ["N", 0.1667, 0.3333, 0.0646], ["N", 0.3333, 0.6667, 0.0646], ["N", 0.3333, 0.1667, 0.0646], ["N", 0.5, 0.5, 0.0646], ["N", 0.6667, 0.8333, 0.0646], ["N", 0.5, 0.0, 0.0646], ["N", 0.6667, 0.3333, 0.0646], ["N", 0.8333, 0.6667, 0.0646], ["N", 0.8333, 0.1667, 0.0646], ["Ga", 0.0, 0.5, 0.1036], ["Ga", 0.1667, 0.8333, 0.1036], ["Ga", 0.0, 0.0, 0.1036], ["Ga", 0.1667, 0.3333, 0.1036], ["Ga", 0.3333, 0.6667, 0.1036], ["Ga", 0.3333, 0.1667, 0.1036], ["Ga", 0.5, 0.5, 0.1036], ["Ga", 0.6667, 0.8333, 0.1036], ["Ga", 0.5, 0.0, 0.1036], ["Ga", 0.6667, 0.3333, 0.1036], ["Ga", 0.8333, 0.6667, 0.1036], ["Ga", 0.8333, 0.1667, 0.1036], ["N", 0.1667, 0.6667, 0.1164], ["N", 0.3333, 1.0, 0.1164], ["N", 0.1667, 0.1667, 0.1164], ["N", 0.3333, 0.5, 0.1164], ["N", 0.5, 0.8333, 0.1164], ["N", 0.5, 0.3333, 0.1164], ["N", 0.6667, 0.6667, 0.1164], ["N", 0.8333, 1.0, 0.1164], ["N", 0.6667, 0.1667, 0.1164], ["N", 0.8333, 0.5, 0.1164], ["N", 0.0, 0.8333, 0.1164], ["N", 1.0, 0.3333, 0.1164], ["Ga", 0.1667, 0.6667, 0.1554], ["Ga", 0.3333, 1.0, 0.1554], ["Ga", 0.1667, 0.1667, 0.1554], ["Ga", 0.3333, 0.5, 0.1554], ["Ga", 0.5, 0.8333, 0.1554], ["Ga", 0.5, 0.3333, 0.1554], ["Ga", 0.6667, 0.6667, 0.1554], ["Ga", 0.8333, 1.0, 0.1554], ["Ga", 0.6667, 0.1667, 0.1554], ["Ga", 0.8333, 0.5, 0.1554], ["Ga", 0.0, 0.8333, 0.1554], ["Ga", 1.0, 0.3333, 0.1554], ["N", 0.0, 0.5, 0.1681], ["N", 0.1667, 0.8333, 0.1681], ["N", 0.0, 0.0, 0.1681], ["N", 0.1667, 0.3333, 0.1681], ["N", 0.3333, 0.6667, 0.1681], ["N", 0.3333, 0.1667, 0.1681], ["N", 0.5, 0.5, 0.1681], ["N", 0.6667, 0.8333, 0.1681], ["N", 0.5, 0.0, 0.1681], ["N", 0.6667, 0.3333, 0.1681], ["N", 0.8333, 0.6667, 0.1681], ["N", 0.8333, 0.1667, 0.1681], ["Ga", 0.0, 0.5, 0.2072], ["Ga", 0.1667, 0.8333, 0.2072], ["Ga", 0.0, 0.0, 0.2072], ["Ga", 0.1667, 0.3333, 0.2072], ["Ga", 0.3333, 0.6667, 0.2072], ["Ga", 0.3333, 0.1667, 0.2072], ["Ga", 0.5, 0.5, 0.2072], ["Ga", 0.6667, 0.8333, 0.2072], ["Ga", 0.5, 0.0, 0.2072], ["Ga", 0.6667, 0.3333, 0.2072], ["Ga", 0.8333, 0.6667, 0.2072], ["Ga", 0.8333, 0.1667, 0.2072], ["N", 0.1667, 0.6667, 0.2199], ["N", 0.3333, 1.0, 0.2199], ["N", 0.1667, 0.1667, 0.2199], ["N", 0.3333, 0.5, 0.2199], ["N", 0.5, 0.8333, 0.2199], ["N", 0.5, 0.3333, 0.2199], ["N", 0.6667, 0.6667, 0.2199], ["N", 0.8333, 1.0, 0.2199], ["N", 0.6667, 0.1667, 0.2199], ["N", 0.8333, 0.5, 0.2199], ["N", 0.0, 0.8333, 0.2199], ["N", 1.0, 0.3333, 0.2199], ["H", 0.3333, 1.0, 0.2403], ["H", 0.1667, 0.1667, 0.2403], ["H", 0.3333, 0.5, 0.2403], ["H", 0.5, 0.8333, 0.2403], ["H", 0.6667, 0.6667, 0.2403], ["H", 0.6667, 0.1667, 0.2403], ["H", 0.8333, 0.5, 0.2403], ["H", 0.0, 0.8333, 0.2403], ["H", 1.0, 0.3333, 0.2403], ["O", 0.1998, 0.3278, 0.5992], ["Y", 0.214, 0.9507, 0.6857], ["O", 0.7358, 0.393, 0.6494], ["O", 0.4721, 0.0815, 0.6525], ["O", 0.968, 0.0148, 0.7639], ["O", 0.0313, 0.4766, 0.9627], ["Y", 0.3341, 0.5323, 0.6221], ["Sr", 0.8252, 0.9877, 0.9284], ["O", 0.4182, 0.3651, 0.6456], ["Sr", 0.9857, 0.8386, 0.6265], ["O", 0.666, 0.0062, 0.7887], ["O", 0.6832, 0.7876, 0.9616], ["Sr", 0.8232, 0.1875, 0.8454], ["O", 0.1106, 0.4382, 0.6465], ["O", 0.1103, 0.7944, 0.9624], ["O", 0.4323, 0.6869, 0.7536], ["O", 0.9817, 0.2325, 0.9092], ["Sr", 0.0987, 0.294, 0.9504], ["O", 0.8799, 0.0045, 0.8382], ["Y", 0.4993, 0.3475, 0.8786], ["Y", 0.6327, 0.187, 0.618], ["O", 0.3121, 0.5565, 0.7006], ["Y", 0.4638, 0.5445, 0.7793], ["Sr", 0.7463, 0.5381, 0.8136], ["O", 0.3952, 0.4666, 0.8661], ["Sr", 0.5001, 0.1834, 0.8136], ["Y", 0.1928, 0.3605, 0.8901], ["O", 0.1337, 0.0747, 0.6582], ["Y", 0.168, 0.6645, 0.9355], ["O", 0.0143, 0.8594, 0.7112], ["O", 0.801, 0.1182, 0.6638], ["Sr", 0.2625, 0.3172, 0.6885], ["O", 0.7783, 0.7007, 0.6523], ["O", 0.8345, 0.166, 0.9617], ["O", 0.9322, 0.8509, 0.9034], ["O", 0.017, 0.3745, 0.7593], ["O", 0.1076, 0.3582, 0.8493], ["O", 0.5788, 0.4734, 0.6985], ["O", 0.5072, 0.5453, 0.5971], ["O", 0.2579, 0.5443, 0.9142], ["Y", 0.2613, 0.1877, 0.6214], ["Y", 0.5477, 0.2773, 0.676], ["Sr", 0.3281, 0.8587, 0.6188], ["O", 0.0232, 0.036, 0.9612], ["Y", 0.4836, 0.9534, 0.8876], ["O", 0.5897, 0.855, 0.9078], ["Y", 0.298, 0.3459, 0.83], ["O", 0.4978, 0.4099, 0.8091], ["Sr", 0.1854, 0.998, 0.9314], ["O", 0.3334, 0.8721, 0.7124], ["O", 0.0135, 0.5256, 0.6992], ["O", 0.5478, 0.9956, 0.5955], ["O", 0.2242, 0.6809, 0.8169], ["O", 0.0284, 0.0348, 0.5995], ["Sr", 0.7673, 0.2433, 0.7682], ["Sr", 0.2962, 0.0019, 0.7494], ["O", 0.6633, 0.5877, 0.7538], ["O", 0.3775, 0.1355, 0.5959], ["Y", 0.8883, 0.6612, 0.8818], ["Sr", 0.9576, 0.513, 0.6132], ["O", 0.0916, 0.7623, 0.7626], ["Sr", 0.8471, 0.6052, 0.687], ["O", 0.1175, 0.7768, 0.5953], ["Y", 0.1226, 0.7977, 0.8063], ["O", 0.2731, 0.8452, 0.9053], ["O", 0.1374, 0.7766, 0.6574], ["O", 0.4373, 0.4736, 0.9644], ["O", 0.5807, 0.7318, 0.8122], ["Sr", 0.974, 0.1905, 0.6277], ["O", 0.956, 0.5742, 0.9125], ["Y", 0.6532, 0.5264, 0.6251], ["O", 0.8106, 0.3515, 0.8115], ["Y", 0.9189, 0.7948, 0.7528], ["O", 0.2817, 0.6414, 0.5942], ["O", 0.3329, 0.9563, 0.7991], ["O", 0.3165, 0.1824, 0.8503], ["Y", 0.7998, 0.9132, 0.8006], ["O", 0.845, 0.2436, 0.5978], ["O", 0.6736, 0.3677, 0.596], ["Sr", 0.1793, 0.6153, 0.7379], ["O", 0.6929, 0.4059, 0.9633], ["O", 0.5696, 0.2383, 0.9074], ["O", 0.6961, 0.2844, 0.7095], ["O", 0.3506, 0.6997, 0.9628], ["O", 0.5279, 0.1922, 0.7633], ["Y", 0.8901, 0.302, 0.6919], ["O", 0.9002, 0.7763, 0.7977], ["Sr", 0.5506, 0.9223, 0.7433], ["Y", 0.4642, 0.86, 0.8176], ["Y", 0.201, 0.6218, 0.6731], ["O", 0.5698, 0.0583, 0.8475], ["O", 0.4267, 0.7855, 0.8591], ["Y", 0.5375, 0.3476, 0.7357], ["O", 0.0434, 0.7617, 0.8506], ["Sr", 0.07, 0.4462, 0.8054], ["O", 0.0247, 0.2207, 0.71], ["O", 0.6952, 0.5264, 0.861], ["Y", 0.4903, 0.334, 0.9399], ["O", 0.3006, 0.2612, 0.9113], ["O", 0.3934, 0.7176, 0.6481], ["Sr", 0.8168, 0.3285, 0.9301], ["O", 0.6008, 0.5461, 0.9165], ["O", 0.236, 0.3805, 0.7909], ["O", 0.8278, 0.65, 0.5977], ["O", 0.3651, 0.1677, 0.7066], ["O", 0.6533, 0.8489, 0.7094], ["Sr", 0.5869, 0.6998, 0.8636], ["Y", 0.4863, 0.657, 0.9344], ["Sr", 0.0661, 0.995, 0.8613], ["O", 0.3561, 0.1509, 0.9642], ["Sr", 0.5562, 0.9251, 0.6724], ["O", 0.3578, 0.3811, 0.7423], ["Y", 0.1146, 0.2543, 0.7524], ["Sr", 0.8217, 0.6679, 0.9438], ["Y", 0.5162, 0.6237, 0.7164], ["Sr", 0.8961, 0.98, 0.6905], ["Sr", 0.1909, 0.6514, 0.8659]]}, "structure_after_r2scan": {"lattice_angstrom": [[9.567, 5.524, 0.0], [-9.567, 5.524, 0.0], [0.0, 0.0, 50.145]], "sites_fractional": [["Ga", 0.0026, 0.4992, 0.5501], ["Ga", 0.1628, 0.8335, 0.5607], ["Ga", 0.0059, 0.0082, 0.5635], ["Ga", 0.1767, 0.3332, 0.5616], ["Ga", 0.3254, 0.6623, 0.56], ["Ga", 0.3433, 0.1629, 0.5606], ["Ga", 0.5027, 0.5078, 0.5612], ["Ga", 0.667, 0.834, 0.5546], ["Ga", 0.5062, 0.001, 0.5603], ["Ga", 0.6651, 0.3409, 0.5595], ["Ga", 0.8385, 0.6696, 0.5622], ["Ga", 0.8314, 0.1784, 0.5628], ["N", 0.1657, 0.6702, 0.5449], ["N", 0.3359, 0.9942, 0.5468], ["N", 0.1735, 0.1662, 0.5478], ["N", 0.3345, 0.5015, 0.5468], ["N", 0.4973, 0.8289, 0.5468], ["N", 0.4987, 0.3391, 0.5468], ["N", 0.6732, 0.6699, 0.5468], ["N", 0.8345, 0.0082, 0.5496], ["N", 0.6677, 0.1734, 0.5468], ["N", 0.8358, 0.5032, 0.5462], ["N", 0.9983, 0.8393, 0.5478], ["N", 0.0061, 0.3316, 0.5472], ["Ga", 0.1692, 0.6702, 0.5066], ["Ga", 0.3336, 0.9993, 0.5084], ["Ga", 0.1681, 0.1662, 0.509], ["Ga", 0.3335, 0.4996, 0.5084], ["Ga", 0.4983, 0.8329, 0.5077], ["Ga", 0.4985, 0.3337, 0.5083], ["Ga", 0.6674, 0.6654, 0.5078], ["Ga", 0.8359, 0.0028, 0.5087], ["Ga", 0.6667, 0.1676, 0.5084], ["Ga", 0.8309, 0.5006, 0.5071], ["Ga", 0.9996, 0.8345, 0.5091], ["Ga", 0.0012, 0.3299, 0.5076], ["N", 0.0, 0.5, 0.495], ["N", 0.1667, 0.8333, 0.495], ["N", 0.0, 0.0, 0.495], ["N", 0.1667, 0.3333, 0.495], ["N", 0.3333, 0.6667, 0.495], ["N", 0.3333, 0.1667, 0.495], ["N", 0.5, 0.5, 0.495], ["N", 0.6667, 0.8333, 0.495], ["N", 0.5, 0.0, 0.495], ["N", 0.6667, 0.3333, 0.495], ["N", 0.8333, 0.6667, 0.495], ["N", 0.8333, 0.1667, 0.495], ["Ga", 0.0, 0.5, 0.4559], ["Ga", 0.1667, 0.8333, 0.4559], ["Ga", 0.0, 0.0, 0.4559], ["Ga", 0.1667, 0.3333, 0.4559], ["Ga", 0.3333, 0.6667, 0.4559], ["Ga", 0.3333, 0.1667, 0.4559], ["Ga", 0.5, 0.5, 0.4559], ["Ga", 0.6667, 0.8333, 0.4559], ["Ga", 0.5, 0.0, 0.4559], ["Ga", 0.6667, 0.3333, 0.4559], ["Ga", 0.8333, 0.6667, 0.4559], ["Ga", 0.8333, 0.1667, 0.4559], ["N", 0.1667, 0.6667, 0.4432], ["N", 0.3333, 1.0, 0.4432], ["N", 0.1667, 0.1667, 0.4432], ["N", 0.3333, 0.5, 0.4432], ["N", 0.5, 0.8333, 0.4432], ["N", 0.5, 0.3333, 0.4432], ["N", 0.6667, 0.6667, 0.4432], ["N", 0.8333, 1.0, 0.4432], ["N", 0.6667, 0.1667, 0.4432], ["N", 0.8333, 0.5, 0.4432], ["N", 0.0, 0.8333, 0.4432], ["N", 1.0, 0.3333, 0.4432], ["Ga", 0.1667, 0.6667, 0.4042], ["Ga", 0.3333, 1.0, 0.4042], ["Ga", 0.1667, 0.1667, 0.4042], ["Ga", 0.3333, 0.5, 0.4042], ["Ga", 0.5, 0.8333, 0.4042], ["Ga", 0.5, 0.3333, 0.4042], ["Ga", 0.6667, 0.6667, 0.4042], ["Ga", 0.8333, 1.0, 0.4042], ["Ga", 0.6667, 0.1667, 0.4042], ["Ga", 0.8333, 0.5, 0.4042], ["Ga", 0.0, 0.8333, 0.4042], ["Ga", 1.0, 0.3333, 0.4042], ["N", 0.0, 0.5, 0.3914], ["N", 0.1667, 0.8333, 0.3914], ["N", 0.0, 0.0, 0.3914], ["N", 0.1667, 0.3333, 0.3914], ["N", 0.3333, 0.6667, 0.3914], ["N", 0.3333, 0.1667, 0.3914], ["N", 0.5, 0.5, 0.3914], ["N", 0.6667, 0.8333, 0.3914], ["N", 0.5, 0.0, 0.3914], ["N", 0.6667, 0.3333, 0.3914], ["N", 0.8333, 0.6667, 0.3914], ["N", 0.8333, 0.1667, 0.3914], ["Ga", 0.0, 0.5, 0.3524], ["Ga", 0.1667, 0.8333, 0.3524], ["Ga", 0.0, 0.0, 0.3524], ["Ga", 0.1667, 0.3333, 0.3524], ["Ga", 0.3333, 0.6667, 0.3524], ["Ga", 0.3333, 0.1667, 0.3524], ["Ga", 0.5, 0.5, 0.3524], ["Ga", 0.6667, 0.8333, 0.3524], ["Ga", 0.5, 0.0, 0.3524], ["Ga", 0.6667, 0.3333, 0.3524], ["Ga", 0.8333, 0.6667, 0.3524], ["Ga", 0.8333, 0.1667, 0.3524], ["N", 0.1667, 0.6667, 0.3396], ["N", 0.3333, 1.0, 0.3396], ["N", 0.1667, 0.1667, 0.3396], ["N", 0.3333, 0.5, 0.3396], ["N", 0.5, 0.8333, 0.3396], ["N", 0.5, 0.3333, 0.3396], ["N", 0.6667, 0.6667, 0.3396], ["N", 0.8333, 1.0, 0.3396], ["N", 0.6667, 0.1667, 0.3396], ["N", 0.8333, 0.5, 0.3396], ["N", 0.0, 0.8333, 0.3396], ["N", 1.0, 0.3333, 0.3396], ["H", 0.3333, 1.0, 0.3193], ["H", 0.1667, 0.1667, 0.3193], ["H", 0.3333, 0.5, 0.3193], ["H", 0.5, 0.8333, 0.3193], ["H", 0.6667, 0.6667, 0.3193], ["H", 0.6667, 0.1667, 0.3193], ["H", 0.8333, 0.5, 0.3193], ["H", 0.0, 0.8333, 0.3193], ["H", 1.0, 0.3333, 0.3193], ["Ga", 0.0048, 0.4961, 0.9974], ["Ga", 0.1559, 0.8236, 0.9969], ["Ga", 0.9985, 0.0031, 0.9962], ["Ga", 0.1696, 0.335, 0.0097], ["Ga", 0.332, 0.6708, 0.9977], ["Ga", 0.3346, 0.1619, 0.9988], ["Ga", 0.4889, 0.4929, 0.9987], ["Ga", 0.6691, 0.8266, 0.9961], ["Ga", 0.4975, 0.9984, 0.005], ["Ga", 0.6673, 0.3424, 0.9977], ["Ga", 0.8329, 0.6645, 0.0085], ["Ga", 0.8273, 0.1595, 0.9969], ["N", 0.1647, 0.6648, 0.0123], ["N", 0.3256, 0.9898, 0.0124], ["N", 0.1684, 0.1648, 0.0127], ["N", 0.3329, 0.5071, 0.0141], ["N", 0.5052, 0.8336, 0.0117], ["N", 0.4979, 0.3318, 0.0127], ["N", 0.6604, 0.6583, 0.0127], ["N", 0.8298, 0.9951, 0.0114], ["N", 0.6647, 0.1706, 0.0112], ["N", 0.8394, 0.4988, 0.0129], ["N", 0.9983, 0.8374, 0.0126], ["N", 0.9955, 0.3261, 0.013], ["Ga", 0.1665, 0.6666, 0.0507], ["Ga", 0.331, 0.9981, 0.0516], ["Ga", 0.1667, 0.1633, 0.0521], ["Ga", 0.336, 0.5039, 0.0527], ["Ga", 0.5011, 0.832, 0.0513], ["Ga", 0.5, 0.3333, 0.051], ["Ga", 0.6635, 0.666, 0.052], ["Ga", 0.8328, 0.9991, 0.0502], ["Ga", 0.6678, 0.1686, 0.0512], ["Ga", 0.8344, 0.4974, 0.0521], ["Ga", 0.0027, 0.8368, 0.0518], ["Ga", 0.9965, 0.3324, 0.0521], ["N", 0.0, 0.5, 0.0646], ["N", 0.1667, 0.8333, 0.0646], ["N", 0.0, 0.0, 0.0646], ["N", 0.1667, 0.3333, 0.0646], ["N", 0.3333, 0.6667, 0.0646], ["N", 0.3333, 0.1667, 0.0646], ["N", 0.5, 0.5, 0.0646], ["N", 0.6667, 0.8333, 0.0646], ["N", 0.5, 0.0, 0.0646], ["N", 0.6667, 0.3333, 0.0646], ["N", 0.8333, 0.6667, 0.0646], ["N", 0.8333, 0.1667, 0.0646], ["Ga", 0.0, 0.5, 0.1036], ["Ga", 0.1667, 0.8333, 0.1036], ["Ga", 0.0, 0.0, 0.1036], ["Ga", 0.1667, 0.3333, 0.1036], ["Ga", 0.3333, 0.6667, 0.1036], ["Ga", 0.3333, 0.1667, 0.1036], ["Ga", 0.5, 0.5, 0.1036], ["Ga", 0.6667, 0.8333, 0.1036], ["Ga", 0.5, 0.0, 0.1036], ["Ga", 0.6667, 0.3333, 0.1036], ["Ga", 0.8333, 0.6667, 0.1036], ["Ga", 0.8333, 0.1667, 0.1036], ["N", 0.1667, 0.6667, 0.1164], ["N", 0.3333, 1.0, 0.1164], ["N", 0.1667, 0.1667, 0.1164], ["N", 0.3333, 0.5, 0.1164], ["N", 0.5, 0.8333, 0.1164], ["N", 0.5, 0.3333, 0.1164], ["N", 0.6667, 0.6667, 0.1164], ["N", 0.8333, 1.0, 0.1164], ["N", 0.6667, 0.1667, 0.1164], ["N", 0.8333, 0.5, 0.1164], ["N", 0.0, 0.8333, 0.1164], ["N", 1.0, 0.3333, 0.1164], ["Ga", 0.1667, 0.6667, 0.1554], ["Ga", 0.3333, 1.0, 0.1554], ["Ga", 0.1667, 0.1667, 0.1554], ["Ga", 0.3333, 0.5, 0.1554], ["Ga", 0.5, 0.8333, 0.1554], ["Ga", 0.5, 0.3333, 0.1554], ["Ga", 0.6667, 0.6667, 0.1554], ["Ga", 0.8333, 1.0, 0.1554], ["Ga", 0.6667, 0.1667, 0.1554], ["Ga", 0.8333, 0.5, 0.1554], ["Ga", 0.0, 0.8333, 0.1554], ["Ga", 1.0, 0.3333, 0.1554], ["N", 0.0, 0.5, 0.1681], ["N", 0.1667, 0.8333, 0.1681], ["N", 0.0, 0.0, 0.1681], ["N", 0.1667, 0.3333, 0.1681], ["N", 0.3333, 0.6667, 0.1681], ["N", 0.3333, 0.1667, 0.1681], ["N", 0.5, 0.5, 0.1681], ["N", 0.6667, 0.8333, 0.1681], ["N", 0.5, 0.0, 0.1681], ["N", 0.6667, 0.3333, 0.1681], ["N", 0.8333, 0.6667, 0.1681], ["N", 0.8333, 0.1667, 0.1681], ["Ga", 0.0, 0.5, 0.2072], ["Ga", 0.1667, 0.8333, 0.2072], ["Ga", 0.0, 0.0, 0.2072], ["Ga", 0.1667, 0.3333, 0.2072], ["Ga", 0.3333, 0.6667, 0.2072], ["Ga", 0.3333, 0.1667, 0.2072], ["Ga", 0.5, 0.5, 0.2072], ["Ga", 0.6667, 0.8333, 0.2072], ["Ga", 0.5, 0.0, 0.2072], ["Ga", 0.6667, 0.3333, 0.2072], ["Ga", 0.8333, 0.6667, 0.2072], ["Ga", 0.8333, 0.1667, 0.2072], ["N", 0.1667, 0.6667, 0.2199], ["N", 0.3333, 1.0, 0.2199], ["N", 0.1667, 0.1667, 0.2199], ["N", 0.3333, 0.5, 0.2199], ["N", 0.5, 0.8333, 0.2199], ["N", 0.5, 0.3333, 0.2199], ["N", 0.6667, 0.6667, 0.2199], ["N", 0.8333, 1.0, 0.2199], ["N", 0.6667, 0.1667, 0.2199], ["N", 0.8333, 0.5, 0.2199], ["N", 0.0, 0.8333, 0.2199], ["N", 1.0, 0.3333, 0.2199], ["H", 0.3333, 1.0, 0.2403], ["H", 0.1667, 0.1667, 0.2403], ["H", 0.3333, 0.5, 0.2403], ["H", 0.5, 0.8333, 0.2403], ["H", 0.6667, 0.6667, 0.2403], ["H", 0.6667, 0.1667, 0.2403], ["H", 0.8333, 0.5, 0.2403], ["H", 0.0, 0.8333, 0.2403], ["H", 1.0, 0.3333, 0.2403], ["O", 0.1995, 0.3289, 0.5979], ["Y", 0.2125, 0.9265, 0.6863], ["O", 0.7165, 0.3782, 0.6498], ["O", 0.5007, 0.0652, 0.6534], ["O", 0.9658, 0.993, 0.7639], ["O", 0.0233, 0.471, 0.9624], ["Y", 0.3394, 0.5292, 0.622], ["Sr", 0.8149, 0.9789, 0.9276], ["O", 0.4004, 0.3748, 0.6417], ["Sr", 0.9838, 0.842, 0.6267], ["O", 0.6478, 0.9772, 0.7858], ["O", 0.6743, 0.7816, 0.9612], ["Sr", 0.816, 0.1792, 0.8464], ["O", 0.1276, 0.455, 0.6433], ["O", 0.103, 0.7888, 0.9621], ["O", 0.4364, 0.6732, 0.7507], ["O", 0.969, 0.2208, 0.9077], ["Sr", 0.0903, 0.2889, 0.9493], ["O", 0.8649, 0.9913, 0.8368], ["Y", 0.4885, 0.3455, 0.8788], ["Y", 0.6382, 0.1977, 0.6177], ["O", 0.3221, 0.5353, 0.6992], ["Y", 0.4565, 0.5334, 0.7785], ["Sr", 0.7318, 0.5218, 0.8133], ["O", 0.3834, 0.463, 0.8661], ["Sr", 0.4792, 0.1687, 0.815], ["Y", 0.1821, 0.3499, 0.8895], ["O", 0.1462, 0.0572, 0.6582], ["Y", 0.1584, 0.6576, 0.9347], ["O", 0.0158, 0.8365, 0.7113], ["O", 0.8366, 0.1264, 0.6695], ["Sr", 0.2871, 0.2996, 0.6886], ["O", 0.7775, 0.6967, 0.6528], ["O", 0.826, 0.1592, 0.9613], ["O", 0.9207, 0.8412, 0.9024], ["O", 0.9903, 0.3313, 0.7528], ["O", 0.097, 0.3574, 0.8486], ["O", 0.5828, 0.441, 0.6993], ["O", 0.5192, 0.5612, 0.596], ["O", 0.2433, 0.5293, 0.9149], ["Y", 0.2529, 0.1843, 0.6208], ["Y", 0.5748, 0.2388, 0.682], ["Sr", 0.3407, 0.8662, 0.6205], ["O", 0.0177, 0.0329, 0.9607], ["Y", 0.4695, 0.9341, 0.8859], ["O", 0.5782, 0.8399, 0.9066], ["Y", 0.2876, 0.3453, 0.8297], ["O", 0.4829, 0.3966, 0.8091], ["Sr", 0.1783, 0.9915, 0.9306], ["O", 0.3129, 0.835, 0.7131], ["O", 0.02, 0.5046, 0.6995], ["O", 0.5502, 0.9989, 0.5952], ["O", 0.2115, 0.6619, 0.8151], ["O", 0.021, 0.0379, 0.5997], ["Sr", 0.7445, 0.2139, 0.769], ["Sr", 0.289, 0.9813, 0.7502], ["O", 0.6578, 0.5728, 0.7539], ["O", 0.3724, 0.1356, 0.5959], ["Y", 0.8783, 0.6511, 0.8812], ["Sr", 0.021, 0.5618, 0.6145], ["O", 0.0812, 0.7359, 0.7633], ["Sr", 0.8565, 0.5889, 0.6842], ["O", 0.1345, 0.8028, 0.596], ["Y", 0.1096, 0.7798, 0.8063], ["O", 0.2625, 0.8345, 0.9049], ["O", 0.1278, 0.7508, 0.6565], ["O", 0.4267, 0.4663, 0.9645], ["O", 0.5687, 0.7154, 0.8116], ["Sr", 0.98, 0.2113, 0.6291], ["O", 0.9453, 0.5655, 0.9123], ["Y", 0.6511, 0.5195, 0.6253], ["O", 0.8016, 0.337, 0.8115], ["Y", 0.9112, 0.7716, 0.7528], ["O", 0.2696, 0.6378, 0.5944], ["O", 0.3184, 0.941, 0.8], ["O", 0.2981, 0.1793, 0.8509], ["Y", 0.7862, 0.894, 0.7994], ["O", 0.8417, 0.2414, 0.5975], ["O", 0.6554, 0.3651, 0.5949], ["Sr", 0.1852, 0.6033, 0.7381], ["O", 0.6858, 0.4021, 0.9632], ["O", 0.5646, 0.2437, 0.9075], ["O", 0.7004, 0.236, 0.7162], ["O", 0.3439, 0.6976, 0.9622], ["O", 0.5116, 0.1757, 0.766], ["Y", 0.9164, 0.283, 0.7041], ["O", 0.8878, 0.7576, 0.7973], ["Sr", 0.548, 0.9079, 0.7376], ["Y", 0.4537, 0.8463, 0.8161], ["Y", 0.2152, 0.6143, 0.6742], ["O", 0.5596, 0.045, 0.8467], ["O", 0.4124, 0.7705, 0.8576], ["Y", 0.5345, 0.3348, 0.7386], ["O", 0.0316, 0.7456, 0.8502], ["Sr", 0.0524, 0.431, 0.8019], ["O", 0.0581, 0.1962, 0.7115], ["O", 0.684, 0.5198, 0.8607], ["Y", 0.4817, 0.3278, 0.9396], ["O", 0.2912, 0.2565, 0.9118], ["O", 0.401, 0.7164, 0.6476], ["Sr", 0.8061, 0.3217, 0.9296], ["O", 0.5887, 0.5383, 0.9163], ["O", 0.2252, 0.3758, 0.7898], ["O", 0.8357, 0.6475, 0.598], ["O", 0.3729, 0.1389, 0.7071], ["O", 0.6597, 0.8308, 0.7068], ["Sr", 0.5801, 0.6935, 0.863], ["Y", 0.475, 0.6481, 0.9338], ["Sr", 0.052, 0.9824, 0.8595], ["O", 0.3514, 0.142, 0.9639], ["Sr", 0.6033, 0.9109, 0.665], ["O", 0.3563, 0.3609, 0.7434], ["Y", 0.1144, 0.2284, 0.7532], ["Sr", 0.8106, 0.6597, 0.9427], ["Y", 0.5255, 0.6081, 0.7153], ["Sr", 0.9146, 0.9689, 0.6911], ["Sr", 0.1766, 0.6295, 0.8636]]}, "definitions": "The barrier for holes is the channel's valence edge less the insulator's, and that for electrons is the insulator's conduction edge less the channel's. By our own rule, the glass's valence edge passes over one filled level for every 20 anions, which in oxides usually puts it 0.2 to 0.7 eV under the highest, and with nitrogen can put it further. Its conduction edge passes over up to as many empty levels that are spread over fewer than ten atoms.", "run_times": ["r²SCAN and HSE06 on the channel's crystal (4 atoms): 11 s on 16 vCPUs (Intel Xeon).", "melt, quench and vibrations of the glass with PET-MAD, 6 runs (99 atoms): 1,031 to 2,502 s each on 4 vCPUs (AMD EPYC).", "r²SCAN relaxation of the glass in the DFT code, 6 runs (99 atoms): 324 to 626 s each on 16 vCPUs (AMD EPYC, Intel Xeon).", "levels of the glass in the DFT code, once with HSE06 and twice with dielectric-dependent PBE0, 6 runs (99 atoms): 222 to 485 s each on 16 vCPUs (AMD EPYC, Intel Xeon).", "melt and quench of the insulator on the channel with PET-MAD, 10 runs (285 atoms): 1,212 to 2,802 s each on 16 vCPUs (AMD EPYC).", "r²SCAN relaxation of the stack in the DFT code, 10 runs (375 atoms): 460 to 1,153 s each on 16 vCPUs (AMD EPYC, Intel Xeon)."]}